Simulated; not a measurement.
{"formula": "KBiP2Se6", "space_group": "P2_1", "property": "band gap", "method": {"name": "HSE06, without phonons or spin–orbit coupling, but for the values that name the coupling", "program": "dft", "known_error": "In our tests on 56 compounds of Tl, Pb or Bi, HSE06 without spin–orbit coupling missed the measured gap by 0.5 eV on average, and was usually too wide."}, "notes": ["HSE06's band edges were sought on its k-mesh, at points where the ground state's bands lie at or near their edges, and where its own levels pointed to a narrower gap. So a place that symmetry doesn't fix is usually taken from those bands, and is only rough.", "The change that spin–orbit coupling makes to the gap is from HSE06 made self-consistent with it.", "In our tests on 16 gaps under 4 eV, HSE06 with the coupling was 0.2 eV narrower than measured on average, and it can be 1 eV narrower in an ionic crystal.", "Coordinates of k are in the reciprocal axes of the conventional cell."], "values": {"band_gap_eV": 2.52, "gap_type": "indirect", "valence_top_at": "zone-boundary point k = (0.5, 0, 0)", "conduction_bottom_at": "near k = (0.5, 0.25, −0.5)", "least_direct_gap_eV": 2.64, "least_direct_gap_at": "zone-boundary point k = (0.5, 0, 0)", "band_gap_with_spin_orbit_eV": 1.79, "least_direct_gap_with_spin_orbit_eV": 1.88}, "structure": {"cell": {"a": 6.931, "b": 7.632, "c": 10.211, "beta": 91.35}, "sites": [["K", "2a", 0.1958, 0, 0.4968], ["Bi", "2a", 0.2898, 0.763, 0.9788], ["P", "2a", 0.1898, 0.2887, 0.8215], ["P", "2a", 0.3017, 0.5095, 0.6975], ["Se", "2a", 0.0777, 0.6939, 0.2652], ["Se", "2a", 0.0853, 0.7149, 0.7261], ["Se", "2a", 0.1463, 0.41, 0.0177], ["Se", "2a", 0.3353, 0.4206, 0.5021], ["Se", "2a", 0.4268, 0.0945, 0.8228], ["Se", "2a", 0.4373, 0.1003, 0.1904]], "relaxed_in": "r²SCAN+rVV10", "starting_structure": "a measured one from the Crystallography Open Database"}, "measured": ["The measured optical gap is 1.3 eV, at 298 K, by diffuse reflectance, taken here to be of the form with space group P2_1 (Breshears and Kanatzidis).", "A measured optical gap includes the effect of vibrations, which usually narrow it, by as much as 1 eV in the widest gaps. The exciton's binding lowers it too, and only some calculations include that. It can lie above a calculated one where the gap is indirect or forbidden, or where it is read from a Tauc plot, which depends on the kind of transition that is assumed."], "ground_state": {"method": "r²SCAN+rVV10", "program": "dft", "energy_above_hull_meV_per_atom": 0, "band_gap_eV": 2.04, "band_gap_with_spin_orbit_eV": 1.4, "magnetic_order": "none"}, "run_times": {"this_property": ["HSE06 single point with band energies (20 atoms, 24 k-points, bands at 5 k-points): 51 s on 32 vCPUs (AMD EPYC).", "HSE06 single point with band energies (20 atoms, 8 k-points, bands at 3 k-points): 56 s on 16 vCPUs (AMD EPYC).", "HSE06+SOC single point with band energies (20 atoms, 8 k-points, bands at 3 k-points): 2.9 min on 32 vCPUs (AMD EPYC).", "Together these used 2.2 vCPU-hours."]}}